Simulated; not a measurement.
{"formula": "Na2Ga2GeS6", "space_group": "Fdd2", "property": "relaxed structure and ground state", "method": {"name": "vdW-DF2", "program": "VASP 6.6.1", "in_general": "The crystal is relaxed with density functional theory in VASP, a plane-wave PAW code, using vdW-DF2, a nonlocal van der Waals functional, with spin. DFT starts from a learned potential's guess (PET-MAD or PET-OMat) where that lies near the starting structure, and from the starting structure too where the guess goes far. A few collinear magnetic orders are tried wherever a moment survives, and the relaxation keeps the starting symmetry unless such an order lowers it. All this is at 0 K, for perfectly ordered crystals, without zero-point energy, spin–orbit coupling or a Hubbard U. VASP gives the energies, forces and stresses, and our own optimiser moves the atoms and the cell, with the stress corrected for the finite cutoff."}, "structure": {"cell": {"a": 12.898, "b": 23.52, "c": 7.373}, "sites": [["Na", "16b", 0.0827, 0.2059, 0], ["Ga", "16b", 0.1085, 0.1168, 0.5431], ["Ge", "8a", 0, 0, 0.2507], ["S", "16b", 0.0519, 0.4252, 0.5769], ["S", "16b", 0.0652, 0.3621, 0.0803], ["S", "16b", 0.1095, 0.274, 0.6784]], "relaxed_in": "vdW-DF2", "starting_structure": "a measured one from the Crystallography Open Database", "before_relaxation": {"space_group": "Fdd2", "cell": {"a": 12.405, "b": 22.73, "c": 7.274}, "sites": [["Na", "16b", 0.0814, 0.2052, 0], ["Ga", "16b", 0.1151, 0.1153, 0.5307], ["Ge", "8a", 0, 0, 0.259], ["S", "16b", 0.0478, 0.4241, 0.5792], ["S", "16b", 0.0608, 0.3635, 0.0667], ["S", "16b", 0.1069, 0.2725, 0.6837]]}}, "values": {"volume_Å3_per_atom": 25.42, "density_g_per_cm3": 2.67, "formation_energy_eV_per_atom": -0.887, "band_gap_eV": 2.0, "least_direct_gap_eV": 2.0, "magnetic_order": "none"}, "measured": ["Measured at an unlisted temperature: a = 12.405 Å, b = 22.730 Å and c = 7.274 Å (Yohannan and Vidyasagar, Journal of Solid State Chemistry, 2016; COD 1561497). The relaxed volume is 9.1% larger. In the measured cell, the relaxed fractional coordinates put every atom within 0.12 Å of its measured place."], "notes_on_the_results": {"notes": ["Relaxed Na₂Ga₂GeS₆: space group Fdd2, 22 atoms in the primitive cell, 25.42 Å³ per atom, 2.67 g/cm³", "Neighbours: Na has 5 S (4 at 2.85 to 2.92 and 1 at 3.58 Å) [1 more S at 3.73 Å]. Ga has 4 S at 2.31 to 2.40 Å [GaS₄ tetrahedron, angles 102 to 115°]. Ge has 4 S (2 at 2.28 and 2 at 2.31 Å) [GeS₄ tetrahedron]. S1 has 1 Ge at 2.28 Å, 1 Ga at 2.40 Å (Ge–S–Ga 102°) and 2 Na at 2.92 and 3.58 Å. S2 has 2 Ga at 2.31 and 2.34 Å (107° apart) and 1 Na at 2.86 Å. S3 has 1 Ge at 2.31 Å, 1 Ga at 2.38 Å (Ge–S–Ga 107°) and 2 Na at 2.85 and 2.88 Å. The shortest Ga–Ge distance is 3.64 Å, Ga–Ga 3.73 Å and Na–Ga 3.98 Å.", "Formation energy: −0.887 eV per atom, from bcc Na (space group Im-3m), α-Ga (space group Cmce), Ge (space group Fd-3m) and orthorhombic S₈ (space group Fddd).", "Magnetism: no moments survive from a start with parallel spins.", "Band gap (vdW-DF2): 2.00 eV, direct, at Γ."]}, "run_times": {"this_calculation": ["VASP, vdW-DF2 single point, 2 runs (22 atoms): 67 s (15 k-points, spin-polarised, light settings) and 3.5 min (48 k-points) on 32 vCPUs.", "The learned potential PET-OMat, finite-difference Hessian to precondition DFT's relaxation (22 atoms): 13 s on 4 vCPUs (Intel Xeon).", "VASP, vdW-DF2 relaxation (22 atoms, 15 k-points, 4 steps): 5.2 min on 32 vCPUs (AMD EPYC).", "VASP, vdW-DF2 single point with band energies (22 atoms, 3×3×3 k-mesh, bands at 31 k-points): 3.0 min on 32 vCPUs (AMD EPYC).", "Together these used 6.9 vCPU-hours."]}}